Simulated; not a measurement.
{"formula": "YCd4O(BO3)3", "space_group": "Cm", "property": "an insulator's quasiparticle gap, as photoemission measures it", "method": {"name": "a repeat of G₀W₀, starting from the crystal as relaxed in r²SCAN", "program": "VASP 6.6.1", "settings": {"start": "r²SCAN"}, "as_run": ["G₀W₀ was repeated only on a coarser k-mesh and with the smaller bases, with no estimate of the repeat's own error. The corrections for finer meshes and for the largest basis are our DFT code's in both results, and are unchecked."], "by_quantity": ["band gap, least direct gap: G₀W₀ from r²SCAN"], "the_first_calculation_in_general": "One step of many-body perturbation theory corrects a starting functional's band edges for screened exchange and correlation. Excitons, phonons and spin–orbit coupling, which usually lower absorption edges, are left out. Started from r²SCAN it averaged 0.1 eV above 24 simple solids' measured gaps, and started from HSE06 0.3, scattering by 0.2. From r²SCAN, shallow filled d levels left gaps too narrow, by 1.4 eV in CuCl and 0.5 in ZnO, probably partly because our basis is incomplete. Our DFT code calculates the quasiparticle levels. Our own scripts extrapolate them in plane waves and k-points, interpolate the corrections onto the crystal's denser bands, and for heavy atoms may estimate spin–orbit coupling from its effect in r²SCAN."}, "caution": "Some of these results are doubtful; see the notes after them.", "structure": {"cell": {"a": 7.924, "b": 15.726, "c": 3.491, "beta": 99.99}, "sites": [["Y", "2a", 0.0006, 0, -0.0041], ["Cd", "4b", 0.1401, 0.3882, 0.3351], ["Cd", "4b", 0.2615, 0.184, 0.6337], ["B", "2a", 0.3693, 0, 0.7062], ["B", "4b", 0.4513, 0.3039, 0.0868], ["O", "2a", 0.195, 0, 0.5832], ["O", "2a", 0.8236, 0, 0.4231], ["O", "4b", 0.0879, 0.1417, 0.0681], ["O", "4b", 0.2901, 0.324, 0.8919], ["O", "4b", 0.4556, 0.0763, 0.7671], ["O", "4b", 0.476, 0.2323, 0.3129]], "relaxed_in": "r²SCAN", "starting_structure": "a measured one from the Crystallography Open Database"}, "values": {"band_gap_by_G₀W₀_from_r²SCAN_in_eV": 4.35, "least_direct_gap_by_G₀W₀_from_r²SCAN_in_eV": 4.5, "excess_of_the_least_direct_gap_over_the_band_gap_by_G₀W₀_from_r²SCAN_in_eV": 0.15}, "notes_on_the_results": {"notes": ["VASP repeated G₀W₀ from r²SCAN on the ground state's structure, with its own PAW files, on 3 k-points. A band edge lies off that mesh, so the two codes are taken to differ there as they do on it. VASP also repeated the runs that extrapolate the basis, up to a cutoff of 165 eV in the screening, on a coarse mesh. The corrections for finer meshes and higher cutoffs are our DFT code's.", "Band gap by G₀W₀: 4.35 eV with VASP's runs in place of those of our DFT code, against 4.35 from our DFT code alone. The least direct gap is 4.50 eV, against 4.50.", "G₀W₀ was repeated only on a coarser k-mesh and with the smaller bases, with no estimate of the repeat's own error. The corrections for finer meshes and for the largest basis are our DFT code's in both results, and are unchecked."]}, "run_times": {"this_calculation": ["VASP, G₀W₀@r²SCAN quasiparticle energies with their ground state, 3 runs (18 atoms, 3 k-points): from 5.7 min (608 bands, 105 eV screening cutoff) to 6.2 min (1,104 bands, 165 eV screening cutoff) on 16 vCPUs (AMD EPYC), summing to 18 min."]}}